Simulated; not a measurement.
{"formula": "AsI3", "space_group": "R-3", "property": "the formation energy and the cohesive energy", "method": {"name": "the RPA on formation and cohesion, starting from the crystal as relaxed in r²SCAN+rVV10", "program": "VASP 6.6.1", "as_run": ["VASP calculated the energy by the RPA, with exact exchange, on r²SCAN's orbitals, for the structure that r²SCAN+rVV10 relaxed, and moved no atom."], "by_quantity": ["formation energy, cohesive energy: RPA"], "in_general": "Exact exchange plus correlation in the random-phase approximation (RPA), on r²SCAN's orbitals, for the relaxed crystal, its elements and most free atoms, without vibrations. It takes metals and magnets. In our tests it missed 41 measured formation enthalpies by 0.05 eV per atom on average, and r²SCAN by 0.07. Twelve light insulators' cohesive energies were 0.1 to 0.4 eV per atom below the measurements in Goldzak et al. (2022). VASP gives the exchange and correlation energies. In a second check, our DFT code repeats them for the crystal and most elements, but no free atom. Our own scripts combine and extrapolate runs with several cutoffs, k-meshes, boxes and frozen cores.", "caveats": ["The error is judged from the changes with the k-mesh and from tests against a second program. The cohesive energy's error also has an allowance for the free atoms, which is largest, and partly a guess, for an open d shell. Both errors leave out the RPA's own error.", "The RPA's orbitals, r²SCAN's and not PBEsol's, were chosen here partly because they matched measured energies and volumes slightly better, in tests that may have included this crystal."]}, "notes": ["VASP calculated the energy by the RPA, with exact exchange, on r²SCAN's orbitals, for the structure that r²SCAN+rVV10 relaxed, and moved no atom.", "The error is judged from the changes with the k-mesh and from tests against a second program. The cohesive energy's error also has an allowance for the free atoms, which is largest, and partly a guess, for an open d shell. Both errors leave out the RPA's own error. Between two forms of one formula the elements cancel, which usually leaves an error of 0.01 to 0.025 eV per atom. The calculations went as far as 16 k-points for AsI₃."], "structure": {"cell": {"a": 7.156, "c": 20.419}, "sites": [["As", "6c", 0, 0, 0.1824], ["I", "18f", 0.0055, 0.3251, 0.7495]], "relaxed_in": "r²SCAN+rVV10", "starting_structure": "a measured one from the Crystallography Open Database"}, "values": {"formation_energy_by_the_RPA_in_eV_per_atom": -0.19, "cohesive_energy_by_the_RPA_in_eV_per_atom": 1.78}, "notes_on_the_results": {"notes": ["Formation energy by the RPA: −0.19 ± 0.03 eV per atom, from grey As (space group R-3m) and solid I₂ (space group Cmce), whose energies were found beforehand. Solid As and I are as r²SCAN+rVV10 relaxed them.", "r²SCAN+rVV10 itself gives a formation energy of −0.198 eV per atom.", "Cohesive energy by the RPA: 1.78 ± 0.05 eV per atom, from free atoms, without zero-point motion. For comparison, it gives 2.82 for grey As and 1.18 for solid I₂, in eV per atom.", "r²SCAN+rVV10 itself gives a cohesive energy of 2.05 eV per atom. On the same structure as the RPA, exact exchange alone gives 0.1 eV per atom. All of these leave out spin–orbit coupling, which lowers a free atom of I, whose shell is open. That alone would make a measured cohesive energy lower, by up to about 0.24 eV per atom."], "on_the_method": {"uncertainty_of_the_calculation": {"formation energy": "0.03 eV per atom", "cohesive energy": "0.05 eV per atom"}}}, "run_times": {"this_calculation": ["Choice of k-meshes: 2 s on 4 vCPUs (AMD EPYC).", "VASP, r²SCAN ground state, 4 runs (8 atoms): from 13 s (4 k-points) to 50 s (6×6×6 k-mesh) on 16 vCPUs, summing to 1.7 min.", "VASP, RPA@r²SCAN total energy with its ground state (8 atoms, 4 k-points, 400 eV cutoff, all bands, 267 eV response cutoff): 19 min on 32 vCPUs (Intel Xeon).", "VASP, EXX@r²SCAN energy with its ground state, 2 runs (8 atoms, 4 k-points): 42 s to 3.3 min each on 16 vCPUs (Intel Xeon).", "VASP, RPA@r²SCAN total energy at reduced cutoffs with its ground state (8 atoms, 4 k-points, 320 eV cutoff, bands to 220 eV, 150 eV response cutoff): 4.2 min on 16 vCPUs (Intel Xeon).", "VASP, RPA@r²SCAN total energy at reduced cutoffs with its ground state, 2 runs (8 atoms, 320 eV cutoff, bands to 220 eV, 150 eV response cutoff): 5.7 min (2×2×2 k-mesh) and 15 min (16 k-points) on 32 vCPUs (AMD EPYC).", "Together these used 24 vCPU-hours."]}}